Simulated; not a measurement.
{"material": "amorphous Hf₇₀Y₃₀ oxynitride with 40% N", "nominal_atomic_percent": {"Hf": 27.54, "N": 24.26, "O": 36.39, "Y": 11.8}, "how_its_cells_were_made": "The learned potential PET-MAD-S 1.6 cooled 6 melts of about 100 atoms (starting temperature 4400 to 4500 K) at 97 to 290 K/ps, with its pressure corrected to DFT's, to 45% of their starting temperature, and then to 300 K in a few ps. VASP, in r²SCAN+rVV10 without spin, then relaxed each glass's atoms and volume at 0 K. Springs kept the hot anions from pairing. So fast a quench leaves more disorder than a real glass has, and the composition may really crystallise or unmix.", "cell": "Number 5 of 6. One cell's values scatter about the glass's.", "atoms_in_the_cell": {"Hf": 27, "N": 24, "O": 36, "Y": 12}, "structure": {"method": "A learned potential's quench, last relaxed in r²SCAN+rVV10 by our DFT code.", "cubic_cell_side_angstrom": 11.091, "positions_angstrom": {"Hf": [[1.83, 4.6, 0.31], [7.49, 5.38, 9.27], [0.24, 0.4, 9.18], [5.18, 4.89, 0.11], [10.08, 4.63, 2.61], [2.68, 1.33, 6.49], [4.23, 7.57, 4.51], [1.54, 6.09, 4.1], [7.19, 5.45, 4.38], [4.59, 5.01, 6.38], [1.97, 4.25, 7.58], [8.39, 1.93, 8.71], [8.68, 1.85, 3.57], [10.54, 4.46, 9.29], [3.56, 0.21, 3.76], [3.05, 1.66, 0.83], [6.31, 1.65, 1.02], [3.69, 10.63, 9.9], [8.84, 10.01, 1.2], [7.41, 7.66, 6.6], [7.1, 7.13, 1.85], [9.81, 2.27, 0.36], [10.63, 6.9, 6.99], [1.36, 9.22, 6.03], [6.06, 8.07, 10.21], [9.35, 9.11, 9.19], [4.7, 2.51, 9.05]], "N": [[9.28, 11.01, 8.51], [1.55, 4.12, 9.47], [3.35, 5.38, 4.87], [0.08, 5.0, 7.3], [4.85, 0.94, 10.8], [8.03, 8.97, 10.75], [8.59, 6.05, 2.8], [10.64, 4.49, 0.42], [5.8, 4.22, 9.32], [6.98, 6.04, 0.05], [7.68, 0.56, 2.1], [8.7, 4.02, 8.37], [0.52, 7.3, 5.28], [4.73, 9.06, 9.02], [10.43, 2.27, 9.47], [3.88, 3.06, 7.2], [10.46, 8.86, 1.69], [10.13, 2.54, 2.33], [3.35, 8.63, 6.12], [6.94, 9.45, 5.91], [5.76, 6.41, 3.14], [2.65, 7.59, 3.3], [1.94, 0.66, 10.52], [5.94, 6.45, 5.86]], "O": [[0.03, 9.48, 9.97], [1.66, 6.63, 11.02], [0.28, 4.22, 4.21], [7.42, 0.8, 4.79], [5.81, 3.87, 4.93], [5.91, 3.54, 1.58], [8.5, 1.94, 6.72], [5.6, 8.43, 1.03], [3.27, 5.81, 7.72], [4.58, 9.56, 3.61], [7.04, 7.21, 8.54], [10.17, 1.38, 4.78], [10.24, 0.31, 0.44], [1.13, 2.59, 6.53], [2.09, 0.42, 2.3], [3.74, 0.51, 8.11], [4.63, 1.37, 2.39], [9.24, 8.44, 7.3], [3.56, 5.25, 1.46], [6.35, 1.6, 8.27], [3.66, 3.34, 10.8], [7.98, 8.85, 2.77], [8.51, 3.73, 4.3], [1.2, 11.0, 7.47], [2.78, 9.14, 11.03], [0.95, 8.1, 7.78], [0.24, 6.24, 2.48], [7.88, 2.19, 10.82], [9.83, 6.53, 9.39], [2.02, 3.13, 1.84], [4.65, 0.57, 5.54], [8.74, 6.48, 5.58], [4.43, 6.67, 10.39], [10.53, 9.66, 5.08], [3.02, 2.23, 4.41], [1.98, 11.05, 5.01]], "Y": [[6.62, 10.2, 3.74], [1.02, 10.12, 0.9], [0.92, 2.05, 3.67], [9.98, 7.96, 3.69], [10.07, 3.42, 6.12], [4.19, 3.87, 3.23], [2.83, 7.52, 9.0], [9.06, 10.78, 6.19], [3.54, 7.53, 1.28], [10.64, 6.99, 0.39], [4.93, 9.91, 6.95], [6.25, 2.03, 6.11]]}}, "density": {"method": "The volume that VASP's r²SCAN+rVV10 gave after the learned potential's quench.", "known_error": "It was 4% from the measured density (root mean square) in 45 oxide glasses and dense films.", "g_per_cm3": 8.27}, "thermal_conductivity": {"method": "Calculated by the harmonic theory of Allen and Feldman, in r²SCAN+rVV10 without spin, by our plane-wave PAW DFT code. That relaxed the cell's atoms again at its volume, to 0.003 eV/Å, and found its force constants by perturbation theory, at 500 eV and Γ. They were interpolated to 4×4×4 wavevectors, with the long-ranged forces of the Born charges. A mode's diffusivity sums its couplings to the others by the heat flux, and we gave that sum's delta function a Gaussian's standard deviation of 1.1 meV, which is four spacings of the lower half of the modes. The modes have Bose–Einstein statistics, and the structure is frozen at every temperature. Anharmonicity, the long free paths of sound waves, any electrons' heat and a film's interfaces are left out.", "known_error": "It usually reads low, and it failed its check on films. For about 55 bulk oxide glasses at room temperature, it gave a median 0.8 of the measured value, and 0.65 to 1.1 for eight in ten. About a quarter of those were measured as diffusivities, which we multiplied by our own heat capacities. For 19 oxide and nitride films the median was 0.8 too, but that range was 0.5 to 1.6, and it predicted the changes between one laboratory's films no better than assuming none. In–Zn and In–Ga–Zn oxides read 0.45 to 0.75, and no oxide of Hf or Zr could be checked. Other temperatures are nearly unchecked, and the cold values can be much lower still, as Si₃N₄'s was at 100 K.", "cautions": ["Some of these results are doubtful; see the notes after them."], "at_300_k_w_per_m_k": 0.777, "along_x_y_and_z_at_300_k_w_per_m_k": [0.778, 0.755, 0.798], "by_temperature_w_per_m_k": {"100 K": 0.42, "150 K": 0.557, "200 K": 0.656, "250 K": 0.727, "300 K": 0.777, "400 K": 0.839, "500 K": 0.873, "600 K": 0.894}, "notes_on_the_results": {"cautions": ["In this cell, some interpolated modes away from Γ are imaginary, and are left out."]}}, "dielectric_response": {"method": "Perturbation theory in r²SCAN+rVV10 by our DFT code, on a shifted 2×2×2 mesh, with the ions' part from the harmonic modes at Γ. One soft mode can dominate that part in a cell.", "known_error": "These weren't themselves checked against measurements. In 356 oxide cells both constants were a median 2% above those of a method in VASP, whose static constant erred by about 25% against measured oxides. That one was 1.6 to 1.8 times too high for five of nine films with much La or Zr, and only 0.4 to 0.6 of the four highest measured constants, those of Nb₂O₅, SrTa₂O₆, LaLuO₃ and a bismuth borate.", "electronic_dielectric_constant": 5.28, "static_dielectric_constant": 23.7, "mean_born_charges_e": {"Hf": 4.56, "N": -3.17, "O": -2.6, "Y": 3.9}}, "notes_on_the_results": {"remarks": ["1 of the 6 melts showed Bragg peaks at first, and ended amorphous only when cooled again, faster."]}, "run_times": ["r²SCAN+rVV10 relaxation, perturbation theory with a field and Allen–Feldman sums in our DFT code (99 atoms): 920 s on 16 vCPUs (AMD EPYC)."]}